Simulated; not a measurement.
{"formula": "CsZnI3", "space_group": "Cmc2_1", "property": "band gap", "method": {"name": "HSE06, without phonons or spin–orbit coupling, but for the values that name the coupling", "program": "dft"}, "notes": ["The change that spin–orbit coupling makes to the gap is from HSE06 made self-consistent with it."], "caution": "The crystal's structure or ground state is in some doubt; see the notes after the results.", "values": {"band_gap_eV": 4.09, "gap_type": "direct", "valence_top_at": "Γ", "conduction_bottom_at": "Γ", "least_direct_gap_eV": 4.09, "band_gap_with_spin_orbit_eV": 3.78, "least_direct_gap_with_spin_orbit_eV": 3.78}, "structure": {"cell": {"a": 8.385, "b": 14.44, "c": 6.89}, "sites": [["Cs", "4a", 0, 0.1269, 0], ["Zn", "4a", 0, 0.4275, 0.1219], ["I", "4a", 0, 0.3991, 0.5048], ["I", "8b", 0.2342, 0.1429, 0.5052]], "relaxed_in": "r²SCAN+rVV10", "starting_structure": "a calculated one from the Alexandria database"}, "ground_state": {"method": "r²SCAN+rVV10", "program": "dft", "energy_above_hull_meV_per_atom": 2, "band_gap_eV": 3.51, "band_gap_with_spin_orbit_eV": 3.23, "magnetic_order": "none"}, "notes_on_the_results": {"notes": ["The remaining notes are on the crystal's structure and ground state.", "Learned potentials relaxed some other structures of this formula and put them higher, and DFT didn't calculate them, so one may still be lower."], "on_the_method": {"known_error": "In our tests on ten ionic halides to which it gave 4 to 6 eV, HSE06 was 1.1 to 2.6 eV narrower than the measured band gap."}}, "run_times": {"this_property": ["HSE06 single point with band energies (10 atoms, 3×3×3 k-mesh, bands at 6 k-points): 58 s on 16 vCPUs (Intel Xeon).", "HSE06 single point (10 atoms, 8 k-points): 10 s on 16 vCPUs (Intel Xeon).", "HSE06+SOC single point (10 atoms, 8 k-points): 32 s on 16 vCPUs (AMD EPYC).", "Together these used 27 vCPU-minutes."]}}